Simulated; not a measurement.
{"material": "amorphous SiO₂/largely crystalline HfO₂ with an oxide layer of 50% Mg and 50% V, at 3.6×10¹⁴ cations/cm²", "family": "thinner and thicker dipole layers between amorphous silica and largely crystalline hafnia", "design": {"dopant": "V", "codopant": "Mg", "share": 50, "cations": 4}, "added_cations_1e14_per_cm2": {"Mg": 1.81, "V": 1.81}, "method": "Learned potentials made this structure. NEP89 quenched the two films, and PET-MAD relaxed them, and then, with every mass set to 25 u, melted the middle of the stack at 5000 K, held it at 3200 K for 4.5 ps, cooled it to 1400 K in 9 ps and then to 100 K, and relaxed it. r²SCAN at 500 eV (PAW, Γ point, dipole correction) then relaxed it for up to 12 steps, towards 0.12 eV/Å. Atoms tagged 0 stayed where the potentials put them, and those tagged 2 moved as one body. The undoped stacks' and crystalline oxides' values were calculated beforehand in the DFT code, with the same PAW files. A threshold shift is the vacuum step of a blank, which is the same stack with a layer of HfO₂, less this stack's. The blank's layer has as many cations as this one. What HSE06 adds to the blank is taken from a blank with eight. No cell was tested for whether bonds still join the silica to the hafnia.", "check_against_measurements": "At this dose the method failed its check. With La, Al and Y, mean shifts from the blank were 0.165 V off, where predicting no shift gives 0.166, though the three came out in the measured order. From the stack with no layer, which wasn't the check's zero, they were 0.05 V off. The measured values were interpolated or scaled from other doses, and the other elements and quantities are unchecked at this one. Measured with Mg alone, in other stacks: −0.2 V (Ritzenthaler et al., ICICDT 2015) and −0.5 V (Sato et al., VLSI Symposium 2008), both at unknown doses. No measured shift was compared for V.", "limits": "There is no silicon channel, gate metal or fixed charge, and the layer was put at the interface by hand. The potentials have no explicit long-range electrostatics. PET-MAD's energies favour large dipoles more than r²SCAN's do, so it probably exaggerates differences between layers. The slab's free faces can set its gap. The melt's height is fixed by an assumed volume for each oxide, which the added thickness mostly repeats.", "note": "This is one small glass. Its step scatters from glass to glass by 0.6 to 1.2 V, depending on the layer, so only the mean of many is a prediction. A state's shares are as the DFT code divides it among the atoms, and another division would give other shares.", "zero_of_the_shifts": "The blank only adds HfO₂ to HfO₂, which should shift nothing, yet its vacuum step lies 0.21 ± 0.05 V from that of the stack with no layer, for an unknown cause. So the zero of these shifts is unsure by about that much, and those from the blank were mostly more negative than the measured ones. This layer's mean shift is negative from the blank and positive from the stack with no layer, so the calculation doesn't show which way it moves a threshold.", "threshold_shift_of_all_cells_V": {"mean": -0.188, "standard_error": 0.069, "cells": 125, "mean_from_the_stack_with_no_layer": 0.022}, "r2SCAN": {"vacuum_step_hafnia_less_silica_eV": -1.546, "slab_gap_eV": 2.804, "highest_filled_state_shares": {"O": 0.94, "Si": 0.0, "Hf": 0.04, "Mg": 0.0, "V": 0.01}, "lowest_empty_state_shares": {"O": 0.27, "Si": 0.0, "Hf": 0.05, "Mg": 0.0, "V": 0.68}, "threshold_shift_V": -0.337, "largest_force_left_eV_per_angstrom": 0.1, "dopants": {"Mg": {"effective_coordination_number": 4.56, "oxygen_bond_angstrom": 2.036, "share_of_its_oxygens_on_Si": 0.3, "share_of_its_oxygens_on_Hf": 0.8}, "V": {"effective_coordination_number": 4.21, "oxygen_bond_angstrom": 1.738, "share_of_its_oxygens_on_Si": 0.0, "share_of_its_oxygens_on_Hf": 1.0}}, "Si_O_Si_bridges": 43, "oxygens_on_one_Si": 10, "O_O_bonds": 0}, "structure_from_the_learned_potentials": {"cell_angstrom": [10.5, 10.5, 28.0], "elements": "O O Si O O O O Si O O O Si O O O Si O Si Si O O O O O O O Si O Si Si O O O Si O O Si O Si O Si O O O O Si O O Si O Si O O O O Si O O Si O O Si Si O O Si Si O Si Si O O O Hf O Hf O Hf Hf Hf Hf Hf O O O O O Hf O O O O O O O Hf O Hf O Hf O Hf O O Hf O Hf O Hf O O O Hf O O O O Hf O O O O O Hf O Hf Hf O O O Hf O Hf O O O O Hf O Hf O O O O Mg O O V O O O O Mg O V", "tags": "01110110011110011111010011011001010100000110011000001100011110110000110111122212122222121112121122212221112212111122212212121121121111112222212111111111111", "positions_angstrom": [[8.967, 6.445, 8.378], [10.187, 0.076, 13.121], [2.401, 3.098, 11.932], [5.013, 6.884, 9.833], [9.405, 0.626, 8.264], [7.699, 0.957, 13.415], [9.197, 4.899, 10.471], [9.169, 3.607, 6.509], [5.308, 5.463, 5.55], [5.17, 3.074, 13.845], [5.901, 9.286, 10.473], [6.089, 7.704, 10.715], [5.831, 5.766, 14.359], [7.286, 8.563, 8.141], [1.901, 3.538, 7.791], [0.879, 0.334, 12.123], [8.42, 0.72, 10.756], [2.053, 4.37, 9.176], [9.538, 0.04, 9.783], [3.232, 9.604, 10.088], [4.008, 9.13, 7.63], [3.633, 4.738, 9.357], [6.119, 5.39, 7.982], [0.86, 5.498, 9.051], [6.428, 2.207, 11.534], [9.17, 7.651, 17.142], [3.455, 10.267, 8.626], [5.571, 4.705, 11.908], [3.476, 10.034, 13.315], [6.698, 5.622, 6.431], [3.082, 10.198, 5.468], [0.462, 0.31, 10.553], [2.336, 0.606, 7.802], [7.904, 1.678, 11.986], [7.866, 4.524, 6.084], [1.46, 1.867, 12.508], [9.377, 0.523, 6.637], [7.292, 7.122, 6.075], [1.704, 3.716, 6.188], [3.676, 7.601, 5.335], [1.979, 0.696, 6.207], [3.834, 8.843, 14.329], [5.955, 7.266, 12.264], [3.804, 6.419, 7.515], [4.608, 0.813, 9.148], [3.978, 1.151, 15.743], [3.899, 2.663, 11.551], [8.884, 2.026, 6.184], [8.414, 7.812, 9.052], [9.402, 3.874, 8.094], [4.685, 5.792, 8.706], [0.396, 0.261, 6.059], [1.693, 3.594, 10.568], [3.216, 2.646, 15.928], [2.661, 4.949, 5.625], [9.754, 5.168, 8.999], [0.123, 4.007, 5.826], [10.241, 1.727, 15.356], [5.302, 3.125, 12.236], [3.046, 5.986, 15.107], [7.602, 7.309, 10.35], [7.172, 8.71, 6.507], [9.138, 4.59, 12.051], [4.542, 0.022, 12.181], [8.358, 9.813, 6.138], [4.127, 9.036, 6.014], [3.829, 6.07, 5.932], [2.122, 2.226, 5.631], [6.366, 5.806, 12.834], [4.667, 10.317, 10.58], [5.762, 9.239, 5.841], [9.48, 8.917, 9.56], [0.008, 5.057, 12.745], [8.98, 6.084, 18.464], [0.554, 3.927, 15.364], [3.758, 9.392, 21.13], [0.256, 5.51, 22.61], [2.005, 1.555, 22.234], [3.76, 8.261, 16.278], [7.253, 4.148, 21.14], [6.465, 2.804, 17.392], [2.006, 6.807, 22.238], [8.996, 5.558, 20.659], [7.258, 7.955, 22.665], [8.994, 0.307, 20.647], [0.256, 7.953, 22.661], [3.768, 9.679, 19.084], [0.256, 4.144, 21.136], [8.784, 8.681, 14.675], [2.07, 9.823, 12.547], [8.878, 2.979, 12.191], [5.509, 8.277, 20.85], [5.475, 9.033, 16.971], [2.005, 5.557, 20.655], [0.09, 9.768, 18.989], [8.991, 0.262, 14.722], [7.253, 2.702, 22.663], [7.255, 9.393, 21.131], [9.002, 3.031, 20.847], [2.165, 6.28, 18.562], [9.005, 8.277, 20.847], [0.255, 9.392, 21.132], [7.25, 0.26, 22.605], [1.728, 1.595, 18.168], [5.536, 5.641, 18.545], [7.261, 9.543, 19.003], [9.001, 1.557, 22.233], [5.504, 3.031, 20.849], [2.916, 3.08, 17.936], [5.507, 5.559, 20.657], [4.631, 2.027, 18.342], [3.28, 10.431, 16.617], [1.203, 5.379, 14.301], [7.957, 2.886, 15.993], [3.757, 0.258, 22.604], [2.007, 3.028, 20.844], [0.256, 2.701, 22.656], [8.879, 0.385, 18.476], [5.503, 0.308, 20.645], [3.756, 7.952, 22.661], [7.074, 4.234, 18.851], [2.006, 8.278, 20.846], [5.216, 4.379, 16.842], [5.507, 6.806, 22.243], [7.068, 6.856, 18.305], [4.424, 4.559, 14.974], [5.504, 1.553, 22.234], [1.753, 4.688, 17.594], [3.759, 4.565, 19.135], [0.248, 0.26, 22.603], [5.478, 0.08, 18.403], [9.672, 2.222, 17.896], [1.937, 10.147, 18.305], [2.521, 4.009, 13.304], [9.401, 4.735, 17.138], [2.096, 8.172, 17.469], [7.252, 5.511, 22.621], [9.004, 6.808, 22.243], [3.752, 2.7, 22.663], [3.756, 4.144, 21.138], [2.003, 0.305, 20.651], [7.934, 5.433, 12.752], [3.756, 5.51, 22.612], [4.116, 6.766, 17.708], [7.354, 8.526, 17.217], [0.326, 9.698, 15.99], [5.534, 1.244, 16.166], [9.604, 3.104, 16.438], [0.515, 7.102, 14.96], [7.126, 1.468, 18.648], [3.338, 0.897, 14.257], [8.262, 10.349, 16.672], [1.494, 2.288, 14.58], [0.279, 6.592, 19.011], [10.036, 8.255, 15.73]]}, "structure_after_r2SCAN": {"cell_angstrom": [10.5, 10.5, 28.0], "elements": "O O Si O O O O Si O O O Si O O O Si O Si Si O O O O O O O Si O Si Si O O O Si O O Si O Si O Si O O O O Si O O Si O Si O O O O Si O O Si O O Si Si O O Si Si O Si Si O O O Hf O Hf O Hf Hf Hf Hf Hf O O O O O Hf O O O O O O O Hf O Hf O Hf O Hf O O Hf O Hf O Hf O O O Hf O O O O Hf O O O O O Hf O Hf Hf O O O Hf O Hf O O O O Hf O Hf O O O O Mg O O V O O O O Mg O V", "tags": "01110110011110011111010011011001010100000110011000001100011110110000110111122212122222121112121122212221112212111122212212121121121111112222212111111111111", "positions_angstrom": [[8.967, 6.445, 8.378], [10.168, 0.05, 13.127], [2.323, 3.069, 11.923], [5.024, 6.88, 9.831], [9.405, 0.626, 8.264], [7.576, 0.845, 13.276], [9.157, 4.877, 10.454], [9.169, 3.607, 6.509], [5.308, 5.463, 5.55], [5.062, 2.973, 13.777], [5.931, 9.27, 10.469], [6.103, 7.685, 10.718], [5.681, 5.666, 14.319], [7.286, 8.563, 8.141], [1.901, 3.538, 7.791], [0.812, 0.297, 12.062], [8.359, 0.689, 10.693], [2.046, 4.369, 9.176], [9.503, 0.027, 9.752], [3.257, 9.557, 10.059], [4.008, 9.13, 7.63], [3.623, 4.743, 9.362], [6.119, 5.39, 7.982], [0.86, 5.498, 9.051], [6.354, 2.184, 11.437], [8.723, 7.427, 16.983], [3.455, 10.267, 8.626], [5.462, 4.65, 11.878], [3.366, 9.886, 13.168], [6.698, 5.622, 6.431], [3.082, 10.198, 5.468], [0.412, 0.339, 10.502], [2.336, 0.606, 7.802], [7.822, 1.646, 11.9], [7.866, 4.524, 6.084], [1.364, 1.84, 12.465], [9.377, 0.523, 6.637], [7.292, 7.122, 6.075], [1.704, 3.716, 6.188], [3.676, 7.601, 5.335], [1.979, 0.696, 6.207], [3.643, 8.664, 14.151], [5.94, 7.217, 12.258], [3.804, 6.419, 7.515], [4.608, 0.813, 9.148], [3.631, 0.952, 15.605], [3.803, 2.598, 11.51], [8.884, 2.026, 6.184], [8.414, 7.812, 9.052], [9.402, 3.874, 8.094], [4.685, 5.792, 8.706], [0.396, 0.261, 6.059], [1.644, 3.597, 10.559], [2.847, 2.432, 15.738], [2.661, 4.949, 5.625], [9.754, 5.168, 8.999], [0.123, 4.007, 5.826], [9.931, 1.471, 15.382], [5.214, 3.057, 12.172], [2.89, 6.019, 15.01], [7.619, 7.306, 10.359], [7.172, 8.71, 6.507], [9.064, 4.542, 12.024], [4.51, -0.053, 12.148], [8.358, 9.813, 6.138], [4.127, 9.036, 6.014], [3.829, 6.07, 5.932], [2.122, 2.226, 5.631], [6.275, 5.733, 12.811], [4.682, 10.28, 10.55], [5.762, 9.239, 5.841], [9.485, 8.906, 9.555], [-0.076, 5.043, 12.722], [8.5, 5.824, 18.288], [0.132, 3.677, 15.139], [3.264, 9.215, 20.954], [-0.237, 5.334, 22.434], [1.512, 1.379, 22.057], [3.366, 7.989, 16.074], [6.76, 3.971, 20.964], [6.084, 2.601, 17.212], [1.513, 6.631, 22.062], [8.503, 5.381, 20.482], [6.765, 7.779, 22.488], [8.5, 0.13, 20.47], [-0.238, 7.777, 22.484], [3.256, 9.528, 18.894], [-0.238, 3.968, 20.959], [8.717, 8.486, 14.462], [1.982, 9.732, 12.351], [8.812, 2.926, 12.154], [5.015, 8.101, 20.673], [5.048, 8.816, 16.802], [1.511, 5.38, 20.478], [-0.382, 9.584, 18.822], [8.765, 0.048, 14.596], [6.76, 2.526, 22.486], [6.762, 9.217, 20.954], [8.509, 2.855, 20.67], [1.751, 6.07, 18.346], [8.511, 8.101, 20.67], [-0.239, 9.216, 20.955], [6.757, 0.084, 22.428], [1.293, 1.425, 17.92], [5.096, 5.434, 18.389], [6.791, 9.354, 18.818], [8.508, 1.38, 22.056], [5.01, 2.854, 20.672], [2.504, 2.9, 17.706], [5.014, 5.383, 20.48], [4.188, 1.869, 18.144], [2.891, 10.232, 16.424], [0.998, 5.206, 14.361], [7.573, 2.673, 15.797], [3.264, 0.081, 22.427], [1.514, 2.851, 20.667], [-0.238, 2.524, 22.479], [8.408, 0.179, 18.315], [5.009, 0.131, 20.468], [3.263, 7.776, 22.484], [6.674, 4.05, 18.686], [1.512, 8.101, 20.67], [4.829, 4.187, 16.682], [5.014, 6.63, 22.066], [6.614, 6.651, 18.132], [4.197, 4.482, 14.782], [5.01, 1.377, 22.057], [1.508, 4.6, 17.135], [3.255, 4.39, 18.952], [-0.246, 0.084, 22.426], [4.978, -0.116, 18.213], [9.177, 2.052, 17.806], [1.431, 9.951, 18.018], [2.454, 4.007, 13.284], [9.016, 4.528, 16.943], [1.694, 7.923, 17.307], [6.759, 5.334, 22.444], [8.511, 6.631, 22.066], [3.259, 2.523, 22.486], [3.262, 3.968, 20.961], [1.509, 0.128, 20.474], [7.836, 5.332, 12.744], [3.262, 5.333, 22.436], [3.734, 6.603, 17.604], [6.909, 8.318, 17.074], [0.064, 9.523, 16.078], [5.175, 1.017, 16.063], [9.196, 2.887, 16.311], [0.291, 6.892, 15.08], [6.658, 1.261, 18.477], [3.14, 0.725, 14.09], [7.909, 10.09, 16.476], [1.11, 2.04, 14.515], [-0.17, 6.236, 18.782], [9.761, 8.072, 15.727]]}, "run_times": ["melt and quench of 2 cells with the learned potential PET-MAD, 64 runs (155 atoms): 1,816 to 5,618 s each on 4 vCPUs (AMD EPYC, Intel Xeon).", "r²SCAN relaxation, 128 runs (155 atoms): 90 to 798 s each on 16 vCPUs (AMD EPYC, Intel Xeon).", "HSE06 single point, 4 runs (155 atoms): 434 to 780 s each on 16 vCPUs (AMD EPYC)."]}